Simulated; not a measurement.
{"material": "amorphous SiO₂/largely crystalline HfO₂ with an oxide layer of 50% Mg and 50% W, at 3.6×10¹⁴ cations/cm²", "family": "thinner and thicker dipole layers between amorphous silica and largely crystalline hafnia", "design": {"dopant": "Mg", "codopant": "W", "share": 50, "cations": 4}, "added_cations_1e14_per_cm2": {"Mg": 1.81, "W": 1.81}, "method": "Learned potentials made this structure. NEP89 quenched the two films, and PET-MAD relaxed them, and then, with every mass set to 25 u, melted the middle of the stack at 5000 K, held it at 3200 K for 4.5 ps, cooled it to 1400 K in 9 ps and then to 100 K, and relaxed it. r²SCAN at 500 eV (PAW, Γ point, dipole correction) then relaxed it for up to 12 steps, towards 0.12 eV/Å. Atoms tagged 0 stayed where the potentials put them, and those tagged 2 moved as one body. The undoped stacks' and crystalline oxides' values were calculated beforehand in the DFT code, with the same PAW files. A threshold shift is the vacuum step of a blank, which is the same stack with a layer of HfO₂, less this stack's. The blank's layer has as many cations as this one. What HSE06 adds to the blank is taken from a blank with eight. No cell was tested for whether bonds still join the silica to the hafnia.", "check_against_measurements": "At this dose the method failed its check. With La, Al and Y, mean shifts from the blank were 0.165 V off, where predicting no shift gives 0.166, though the three came out in the measured order. From the stack with no layer, which wasn't the check's zero, they were 0.05 V off. The measured values were interpolated or scaled from other doses, and the other elements and quantities are unchecked at this one. Measured with Mg alone, in other stacks: −0.2 V (Ritzenthaler et al., ICICDT 2015) and −0.5 V (Sato et al., VLSI Symposium 2008), both at unknown doses. No measured shift was compared for W.", "limits": "There is no silicon channel, gate metal or fixed charge, and the layer was put at the interface by hand. The potentials have no explicit long-range electrostatics. PET-MAD's energies favour large dipoles more than r²SCAN's do, so it probably exaggerates differences between layers. The slab's free faces can set its gap. The melt's height is fixed by an assumed volume for each oxide, which the added thickness mostly repeats.", "note": "This is one small glass. Its step scatters from glass to glass by 0.6 to 1.2 V, depending on the layer, so only the mean of many is a prediction. A state's shares are as the DFT code divides it among the atoms, and another division would give other shares.", "zero_of_the_shifts": "The blank only adds HfO₂ to HfO₂, which should shift nothing, yet its vacuum step lies 0.21 ± 0.05 V from that of the stack with no layer, for an unknown cause. So the zero of these shifts is unsure by about that much, and those from the blank were mostly more negative than the measured ones.", "threshold_shift_of_all_cells_V": {"mean": -0.209, "standard_error": 0.069, "cells": 128, "mean_from_the_stack_with_no_layer": 0.004}, "r2SCAN": {"vacuum_step_hafnia_less_silica_eV": -1.111, "slab_gap_eV": 3.509, "highest_filled_state_shares": {"O": 0.93, "Si": 0.05, "Hf": 0.0, "W": 0.0, "Mg": 0.02}, "lowest_empty_state_shares": {"O": 0.4, "Si": 0.02, "Hf": 0.0, "W": 0.56, "Mg": 0.0}, "threshold_shift_V": -0.969, "largest_force_left_eV_per_angstrom": 0.055, "dopants": {"Mg": {"effective_coordination_number": 3.95, "oxygen_bond_angstrom": 1.999, "share_of_its_oxygens_on_Si": 0.78, "share_of_its_oxygens_on_Hf": 0.22}, "W": {"effective_coordination_number": 3.87, "oxygen_bond_angstrom": 1.783, "share_of_its_oxygens_on_Si": 0.25, "share_of_its_oxygens_on_Hf": 0.38}}, "Si_O_Si_bridges": 41, "oxygens_on_one_Si": 13, "O_O_bonds": 0}, "structure_from_the_learned_potentials": {"cell_angstrom": [10.5, 10.5, 28.0], "elements": "O O O O O Si O Si O O O O Si O Si O Si O Si O O O O Si O Si Si Si O Si O O O Si O Si Si O Si Si O O Si O O Si O Si O O O O O O O Si Si O O O O Si O O O O O O Si O O Si O Hf O O O O Hf Hf O O Hf O O Hf O O Hf O Hf O O O O O Hf O Hf O O O O O O O Hf O O O Hf Hf Hf O O Hf O Hf Hf O O O Hf Hf Hf O O O O O O Hf Hf Hf O O Hf O O O O O O Hf O O W O O O O O W Mg O Mg", "tags": "000101110101011001100000000101101110000000101101110011000101111110111101122221211211221121212222121122221221211221121212221111222112111211111212111111111111", "positions_angstrom": [[1.98, 3.914, 7.954], [7.871, 2.614, 8.071], [5.545, 5.747, 6.576], [5.561, 8.11, 10.456], [4.013, 0.08, 5.995], [1.652, 6.432, 13.456], [3.309, 4.009, 10.445], [9.775, 5.008, 14.98], [9.98, 6.447, 5.194], [8.354, 5.916, 14.895], [4.756, 4.007, 8.343], [7.52, 2.328, 12.459], [0.583, 4.335, 8.683], [7.549, 9.708, 9.442], [4.011, 8.065, 10.939], [0.914, 9.46, 8.933], [7.845, 2.907, 6.456], [9.637, 3.519, 14.537], [3.902, 0.19, 9.283], [8.814, 4.104, 5.935], [8.344, 1.584, 5.621], [6.611, 7.559, 8.253], [1.002, 4.284, 5.54], [5.262, 9.753, 6.612], [1.362, 9.98, 6.419], [8.335, 0.04, 6.143], [10.143, 5.045, 6.034], [8.393, 1.007, 12.105], [5.351, 8.254, 5.988], [7.061, 6.138, 13.889], [7.454, 10.206, 12.406], [2.798, 0.661, 8.247], [1.274, 7.816, 12.624], [7.222, 9.024, 13.523], [3.8, 1.747, 12.912], [9.176, 7.733, 5.832], [5.084, 4.227, 6.774], [10.095, 8.07, 7.129], [2.203, 3.553, 6.366], [0.196, 9.522, 7.484], [6.27, 3.27, 6.206], [4.989, 9.603, 8.198], [7.152, 3.719, 11.699], [9.394, 0.018, 7.398], [3.237, 9.801, 14.389], [4.599, 3.281, 9.812], [2.123, 1.965, 6.06], [2.466, 5.364, 10.755], [8.495, 8.941, 14.533], [7.026, 4.897, 12.809], [6.756, 10.362, 6.483], [8.835, 9.25, 5.214], [3.211, 6.773, 10.305], [4.048, 7.939, 12.513], [10.26, 2.956, 8.856], [2.582, 0.539, 6.648], [6.294, 7.138, 6.705], [3.55, 9.562, 10.355], [7.734, 7.048, 6.024], [2.717, 6.731, 14.596], [8.296, 3.846, 10.497], [9.678, 9.404, 15.49], [7.209, 7.472, 12.966], [1.024, 5.153, 10.002], [4.572, 1.603, 9.731], [10.331, 5.324, 7.636], [5.799, 3.611, 10.83], [10.124, 5.24, 16.595], [8.769, 2.673, 9.464], [5.743, 6.409, 14.903], [3.7, 4.014, 5.957], [6.356, 8.76, 9.245], [4.937, 1.399, 15.441], [1.804, 7.489, 21.279], [5.301, 0.806, 22.806], [0.053, 1.12, 20.98], [5.3, 3.613, 22.744], [10.481, 2.516, 17.186], [8.804, 2.239, 21.274], [5.26, 1.267, 17.531], [0.838, 10.497, 17.966], [1.801, 0.806, 22.801], [3.408, 3.97, 18.761], [5.278, 10.227, 18.965], [5.305, 8.866, 22.752], [5.305, 7.49, 21.283], [5.317, 7.679, 19.04], [4.109, 7.976, 16.713], [3.554, 10.155, 22.378], [1.85, 8.076, 19.06], [0.055, 10.157, 22.376], [9.76, 0.831, 12.971], [3.553, 1.121, 20.986], [8.804, 6.054, 22.804], [5.299, 6.053, 22.806], [7.058, 8.898, 20.801], [8.645, 1.298, 17.546], [0.053, 6.373, 20.984], [7.025, 3.92, 18.664], [6.963, 0.11, 17.198], [1.802, 6.053, 22.799], [3.553, 6.373, 20.984], [1.8, 3.614, 22.739], [7.053, 6.374, 20.991], [1.684, 0.064, 12.033], [3.547, 3.643, 20.789], [0.051, 4.902, 22.368], [8.817, 10.257, 18.866], [0.053, 8.894, 20.798], [9.866, 8.354, 16.748], [0.049, 3.97, 18.603], [3.549, 4.903, 22.37], [5.302, 2.239, 21.277], [8.868, 5.08, 18.875], [9.749, 9.188, 11.458], [7.055, 10.156, 22.382], [5.34, 2.551, 19.168], [1.802, 2.238, 21.27], [7.04, 9.19, 18.669], [1.807, 8.864, 22.747], [8.802, 3.615, 22.742], [0.048, 3.644, 20.785], [1.842, 1.537, 17.324], [4.254, 8.027, 14.48], [0.016, 8.954, 18.71], [7.042, 2.566, 17.217], [7.051, 3.647, 20.791], [7.054, 1.124, 20.992], [8.805, 8.866, 22.756], [1.776, 2.477, 19.157], [3.56, 2.735, 17.235], [7.052, 4.904, 22.375], [5.543, 6.593, 17.153], [3.675, 8.939, 18.524], [8.827, 7.682, 19.108], [8.808, 0.807, 22.803], [8.711, 6.494, 17.371], [5.042, 5.072, 18.41], [7.131, 5.292, 17.138], [7.112, 7.841, 17.135], [3.404, 0.148, 17.422], [3.562, 8.897, 20.796], [1.755, 4.999, 18.529], [8.805, 7.492, 21.284], [9.48, 0.47, 15.879], [8.75, 2.567, 19.167], [3.503, 1.062, 14.443], [0.285, 5.881, 14.079], [0.506, 9.487, 14.559], [2.2, 5.397, 12.339], [5.875, 9.248, 14.331], [1.881, 1.682, 15.17], [0.51, 9.501, 12.65], [10.366, 1.805, 14.61], [8.833, 1.301, 10.442], [9.472, 9.929, 9.709]]}, "structure_after_r2SCAN": {"cell_angstrom": [10.5, 10.5, 28.0], "elements": "O O O O O Si O Si O O O O Si O Si O Si O Si O O O O Si O Si Si Si O Si O O O Si O Si Si O Si Si O O Si O O Si O Si O O O O O O O Si Si O O O O Si O O O O O O Si O O Si O Hf O O O O Hf Hf O O Hf O O Hf O O Hf O Hf O O O O O Hf O Hf O O O O O O O Hf O O O Hf Hf Hf O O Hf O Hf Hf O O O Hf Hf Hf O O O O O O Hf Hf Hf O O Hf O O O O O O Hf O O W O O O O O W Mg O Mg", "tags": "000101110101011001100000000101101110000000101101110011000101111110111101122221211211221121212222121122221221211221121212221111222112111211111212111111111111", "positions_angstrom": [[1.98, 3.914, 7.954], [7.871, 2.614, 8.071], [5.545, 5.747, 6.576], [5.561, 8.137, 10.423], [4.013, 0.08, 5.995], [1.646, 6.708, 13.332], [3.305, 4.062, 10.458], [9.734, 5.357, 14.786], [9.98, 6.447, 5.194], [8.297, 6.212, 14.717], [4.756, 4.007, 8.343], [7.577, 2.573, 12.448], [0.583, 4.335, 8.683], [7.524, 9.76, 9.385], [4.006, 8.086, 10.868], [0.914, 9.46, 8.933], [7.845, 2.907, 6.456], [9.633, 3.864, 14.342], [3.903, 0.225, 9.287], [8.814, 4.104, 5.935], [8.344, 1.584, 5.621], [6.611, 7.559, 8.253], [1.002, 4.284, 5.54], [5.262, 9.753, 6.612], [1.362, 9.98, 6.419], [8.335, 0.04, 6.143], [10.143, 5.045, 6.034], [8.37, 1.217, 12.048], [5.351, 8.254, 5.988], [6.994, 6.412, 13.734], [7.393, 10.455, 12.31], [2.798, 0.661, 8.247], [1.365, 8.078, 12.432], [7.193, 9.273, 13.423], [3.756, 2.046, 12.649], [9.176, 7.733, 5.832], [5.084, 4.227, 6.774], [10.095, 8.07, 7.129], [2.203, 3.553, 6.366], [0.196, 9.522, 7.484], [6.27, 3.27, 6.206], [4.989, 9.603, 8.198], [7.154, 3.914, 11.635], [9.394, 0.018, 7.398], [3.235, 10.121, 14.093], [4.584, 3.316, 9.819], [2.123, 1.965, 6.06], [2.459, 5.423, 10.727], [8.486, 9.245, 14.404], [6.961, 5.153, 12.668], [6.756, 10.362, 6.483], [8.835, 9.25, 5.214], [3.211, 6.804, 10.218], [4.058, 7.962, 12.437], [10.26, 2.956, 8.856], [2.582, 0.539, 6.648], [6.294, 7.138, 6.705], [3.541, 9.592, 10.34], [7.734, 7.048, 6.024], [2.64, 7.023, 14.533], [8.292, 4.0, 10.416], [9.699, 9.755, 15.295], [7.192, 7.744, 12.827], [1.014, 5.167, 9.995], [4.564, 1.639, 9.734], [10.331, 5.324, 7.636], [5.808, 3.673, 10.793], [10.092, 5.616, 16.392], [8.749, 2.772, 9.442], [5.695, 6.704, 14.752], [3.7, 4.014, 5.957], [6.35, 8.785, 9.213], [4.93, 1.767, 15.169], [1.8, 7.99, 21.044], [5.297, 1.307, 22.572], [0.049, 1.62, 20.745], [5.296, 4.114, 22.51], [10.488, 2.932, 16.948], [8.8, 2.74, 21.039], [5.259, 1.711, 17.274], [0.889, 10.935, 17.764], [1.797, 1.307, 22.567], [3.4, 4.416, 18.516], [5.273, 10.686, 18.704], [5.301, 9.367, 22.518], [5.3, 7.991, 21.048], [5.316, 8.155, 18.829], [4.075, 8.364, 16.534], [3.55, 10.655, 22.143], [1.849, 8.527, 18.856], [0.051, 10.657, 22.141], [9.764, 1.043, 12.857], [3.549, 1.621, 20.752], [8.8, 6.554, 22.569], [5.295, 6.553, 22.571], [7.053, 9.399, 20.566], [8.649, 1.75, 17.292], [0.049, 6.873, 20.75], [7.019, 4.353, 18.44], [6.97, 0.559, 16.953], [1.798, 6.553, 22.565], [3.549, 6.874, 20.749], [1.796, 4.114, 22.504], [7.049, 6.875, 20.756], [1.608, 0.329, 11.744], [3.543, 4.143, 20.554], [0.047, 5.403, 22.134], [8.83, 10.723, 18.607], [0.049, 9.394, 20.563], [9.895, 8.736, 16.568], [0.049, 4.417, 18.355], [3.545, 5.404, 22.136], [5.298, 2.739, 21.042], [8.885, 5.542, 18.682], [9.682, 9.328, 11.419], [7.05, 10.657, 22.148], [5.333, 3.0, 18.926], [1.798, 2.739, 21.036], [7.046, 9.654, 18.43], [1.802, 9.365, 22.513], [8.798, 4.115, 22.508], [0.044, 4.145, 20.551], [1.854, 1.981, 17.082], [4.19, 8.321, 14.359], [0.026, 9.415, 18.49], [7.037, 3.019, 16.972], [7.047, 4.148, 20.556], [7.049, 1.624, 20.758], [8.801, 9.366, 22.521], [1.788, 2.937, 18.914], [3.569, 3.181, 16.981], [7.047, 5.404, 22.14], [5.545, 7.023, 16.995], [3.658, 9.398, 18.294], [8.817, 8.157, 18.896], [8.804, 1.308, 22.569], [8.717, 6.93, 17.185], [5.045, 5.521, 18.25], [7.128, 5.741, 16.967], [7.114, 8.27, 16.932], [3.406, 0.584, 17.158], [3.558, 9.397, 20.562], [1.75, 5.447, 18.288], [8.8, 7.993, 21.049], [9.518, 0.823, 15.675], [8.745, 3.023, 18.918], [3.488, 1.388, 14.195], [0.205, 6.261, 13.876], [0.54, 9.744, 14.381], [2.19, 5.57, 12.307], [5.847, 9.489, 14.232], [1.876, 2.022, 14.929], [0.529, 9.733, 12.478], [10.382, 2.156, 14.389], [8.759, 1.417, 10.4], [9.425, 10.025, 9.655]]}, "run_times": ["melt and quench of 2 cells with the learned potential PET-MAD, 64 runs (156 atoms): 2,168 to 6,032 s each on 4 vCPUs (AMD EPYC, Intel Xeon).", "r²SCAN relaxation, 128 runs (156 atoms): 76 to 901 s each on 16 vCPUs (AMD EPYC, Intel Xeon).", "HSE06 single point, 4 runs (156 atoms): 387 to 695 s each on 16 vCPUs (AMD EPYC)."]}